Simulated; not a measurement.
{"formula": "AuSn3", "space_group": "I4/mmm", "property": "Mössbauer parameters", "of": {"nucleus": "197Au"}, "method": {"name": "r²SCAN", "program": "dft", "known_error": "Those of linear gold(I) were 11 to 38% too small, and those of square-planar gold(III) up to 1.9 mm/s off, most of all where the measured one is near zero."}, "notes": ["Spin–orbit coupling is left out, which can move the gradients at and beside Au and Sn. In our tests it moved some heavy elements' by next to nothing, and Bi's in Bi₂Se₃ by over half.", "The line was fitted to shifts from −1.47 to +2.45 mm/s, so one outside that range may be further off.", "The remaining notes are on the crystal's structure and ground state.", "r²SCAN puts grey tin, the reference for Sn, about 0.1 eV per atom too far below white tin, the metal (against the real difference in Mehl et al., arXiv:2010.07168). So a metal's formation energy can be about 0.1 eV too high for each Sn atom, as our fit to measured intermetallics also finds, with a wide scatter. That changes its energy above the hull only where elemental Sn is a competing phase."], "values": {"sites": {"Au": {"isomer_shift_mm_per_s": null, "quadrupole_splitting_mm_per_s": -2.65, "Vzz_1e21_V_per_m2": -25.0, "asymmetry": 0, "Vzz_axis": "along c (towards a neighbouring Sn)"}}}, "structure": {"cell": {"a": 4.069, "c": 12.462}, "sites": [["Au", "2a", 0, 0, 0], ["Sn", "2b", 0, 0, 0.5], ["Sn", "4e", 0, 0, 0.2164]], "relaxed_in": "r²SCAN", "starting_structure": "a calculated one from the Alexandria database"}, "ground_state": {"method": "r²SCAN", "program": "dft", "energy_above_hull_meV_per_atom": 83, "magnetic_order": "none"}, "notes_on_the_results": {"notes": ["The parameters are for atoms at rest. Velocities are for the γ ray of 77.3 keV. The splitting has the sign of eQVzz, for the ground level's tabulated quadrupole moment Q of +547 mb (Stone, IAEA, INDC(NDS)-0833, 2021).", "At Au the isomer shift comes out as +4.22 mm/s.", "By Löwdin's projections in the DFT code, Au's d orbitals hold 9.59 electrons, and dxy + dx²−y² − (dxz + dyz)/2 − dz² is +0.05, with z along the axis of Vzz. These counts move charge from anions to cations, so they compare only between sites with like neighbours, and to about 0.03 electron. A positive imbalance makes Vzz more positive, but uneven p orbitals, which aren't counted, often outweigh it.", "The isomer shift is against a source in Pt, from the density at the nucleus by a straight line that is fitted to the measured shifts of 12 sites. It misses those by nearly a fifth of their range, so the shift isn't given as a value."]}, "run_times": {"this_property": ["r²SCAN single point with electric field gradients (4 atoms, 9,600 k-points): 1.8 min on 4 vCPUs (Intel Xeon).", "r²SCAN single point with electric field gradients on a coarser k-mesh as a check (4 atoms, 4,000 k-points): 39 s on 4 vCPUs (Intel Xeon).", "r²SCAN single point (4 atoms, 2,048 k-points): 39 s on 4 vCPUs (Intel Xeon).", "Together these used 12 vCPU-minutes."]}}